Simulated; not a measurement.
{"formula": "Au8Zn2Al", "space_group": "C2/m", "property": "Bader charges", "method": {"name": "r²SCAN, with Bader's analysis of the density", "program": "our DFT code", "known_error": "In our tests on over 100 crystals, our DFT code's and VASP's mean charges of an element differed by 0.01 e in the median, and by about 0.3 e at most, in perchlorates, where our DFT code's match a calculation with all the electrons."}, "notes": ["Sites are numbered by element in the order of the structure's list, and are given only where an element's atoms differ by 0.05 e or more.", "A Bader charge is not an oxidation state: in a salt it's usually smaller, and in an alloy it also counts how the atoms share the space.", "Our own script averages the atoms' charges, and gives any maximum of the density on a bond between two like atoms of a non-metal or metalloid to those atoms.", "Electrons between the atoms, as in an electride, count as an atom's unless the density has a maximum there.", "The values leave out spin–orbit coupling."], "values": {"mean_charges_e": {"Au": -0.42, "Zn": 0.68, "Al": 2.02}, "charges_of_unlike_sites_e": {"Au1": -0.51, "Au2": -0.51, "Au3": -0.23, "Au4": -0.44}, "mean_basin_volumes_Å3": {"Au": 19.7, "Zn": 11.2, "Al": 6.1}}, "structure": {"cell": {"a": 14.645, "b": 4.29, "c": 6.473, "beta": 113.69}, "sites": [["Au", "4i", 0.1174, 0, 0.428], ["Au", "4i", 0.1564, 0, 0.9038], ["Au", "4i", 0.3213, 0, 0.7763], ["Au", "4i", 0.4832, 0, 0.249], ["Zn", "4i", 0.309, 0, 0.3235], ["Al", "2a", 0, 0, 0]], "relaxed_in": "r²SCAN", "starting_structure": "a calculated one from the Alexandria database"}, "ground_state": {"method": "r²SCAN", "program": "our DFT code", "energy_above_hull_meV_per_atom": 15, "magnetic_order": "none"}, "run_times": {"this_property": ["Our DFT code, r²SCAN single point with Bader charges (11 atoms, 480 k-points): 18 s on 16 vCPUs (AMD EPYC)."]}}